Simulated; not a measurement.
{"formula": "Cs2NaYF6", "space_group": "Fm-3m", "property": "refractive index and optical absorption", "method": {"name": "r²SCAN by independent particles, moved to HSE06's gap, without excitons, local fields, phonons or spin–orbit coupling", "program": "dft", "known_error": "In our tests on 54 crystals with direct gaps over 1.2 eV, it missed the refractive index measured below the gap by 3% on average, while Abbe numbers were about a quarter too high, and absorption near the edge was often only half the measured."}, "notes": ["The onsets rest on HSE06's gap, which is too narrow in such halides, and leave out excitons, which lower a real edge and so take back part of that error. In our tests on five, that gap lay from 1.5 eV under the measured edge of absorption to 0.3 above it.", "The remaining notes are on the crystal's structure and ground state.", "The gap of a halide in r²SCAN is typically 25 to 35% too narrow, by our tests."], "values": {"refractive_index_at_long_wavelengths": 1.5, "electronic_permittivity": 2.25, "refractive_index_at_589_nm": 1.51, "abbe_number": 88, "onset_of_direct_absorption_at_1_per_μm_eV": 9.36, "onset_above_band_gap_eV": 0.05, "onset_of_direct_absorption_at_10_per_μm_eV": 10.2, "direct_absorption_at_589_nm_per_μm": 0, "efficiency_of_an_ideal_solar_cell_0.5_μm_thick_by_direct_absorption_percent": 0.0}, "structure": {"cell": {"a": 9.025}, "sites": [["Cs", "8c", 0.25, 0.25, 0.25], ["Na", "4a", 0, 0, 0], ["Y", "4b", 0.5, 0.5, 0.5], ["F", "24e", 0.2589, 0, 0]], "relaxed_in": "r²SCAN", "starting_structure": "a calculated one from the Materials Project"}, "ground_state": {"method": "r²SCAN", "program": "dft", "energy_above_hull_meV_per_atom": 0, "magnetic_order": "none"}, "notes_on_the_results": {"notes": ["Every transition is moved up by 1.21 eV, which makes the least direct gap 9.30 eV, as in HSE06. That is also its band gap.", "The transition across r²SCAN's least direct gap, at Γ, is forbidden or nearly so: its Kane energy 2|p|²/m is under 0.01 eV. The first transition at that point whose mean Kane energy is 1 eV or more lies 0.05 eV higher.", "Up to 16 eV, the mean ε₂, smoothed, has peaks of 3.7 at 10.7 eV, 3.0 at 11.6 eV and 4.1 at 14.5 eV."]}, "run_times": {"this_property": ["HSE06 single point with band energies (10 atoms, 3×3×3 k-mesh, bands at 3 k-points): 9 s on 16 vCPUs (Intel Xeon).", "r²SCAN single point with independent-particle optics, 2 runs (10 atoms, 5×5×5 k-mesh): 6 s (1 k-point for the optics, 35 empty bands) and 59 s (50 empty bands) on 4 vCPUs (AMD EPYC).", "Together these used 6.7 vCPU-minutes."]}}